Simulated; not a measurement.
{"formula": "KCrP2S7", "space_group": "C2", "property": "band gap", "method": {"name": "HSE06, without phonons or spin–orbit coupling", "program": "dft", "known_error": "In our tests on 44 magnetic insulators of 3d metals, HSE06 missed the measured gap, mostly an edge of absorption, by 0.7 eV on average, and was usually too wide."}, "notes": ["Whether the gap is direct is judged in the zone of the magnetic cell, which is twice as large as the crystal's primitive cell and folds its bands.", "HSE06 can open a false gap in a magnetic chalcogenide, pnictide or intermetallic compound of V, Cr, Fe, Co or Ni that is really a metal, or make a real gap far too wide: in one of our tests three times the measured one.", "Excitations within a partly filled d shell can absorb light far below this gap.", "The remaining notes are on the crystal's structure and ground state.", "r²SCAN can choose the wrong magnetic order, or give one to a crystal that really has none."], "structure": {"cell": {"a": 8.581, "b": 9.698, "c": 6.406, "beta": 97.12}, "sites": [["K", "2a", 0, 0, 0], ["Cr", "2b", 0, 0.3949, 0.5], ["P", "4c", 0.2028, 0.7406, 0.5777], ["S", "2b", 0, 0.8685, 0.5], ["S", "4c", 0.1476, 0.5666, 0.7236], ["S", "4c", 0.1629, 0.3664, 0.2215], ["S", "4c", 0.1794, 0.2249, 0.6754]], "relaxed_in": "r²SCAN", "starting_structure": "a measured one from the Crystallography Open Database"}, "values": {"band_gap_eV": 3.05, "gap_type": "indirect", "least_direct_gap_eV": 3.08}, "ground_state": {"method": "r²SCAN", "program": "dft", "energy_above_hull_meV_per_atom": 0, "band_gap_eV": 2.13, "magnetic_order": "antiferromagnetic"}, "run_times": {"this_property": ["HSE06 single point with band energies (22 atoms, 16 k-points, bands at 4 k-points, spin-polarised): 39 s on 32 vCPUs (AMD EPYC)."]}}